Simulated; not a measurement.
{"formula": "La2Ni4SbP3", "space_group": "P-4m2", "property": "optical response and colour of a metal", "method": {"name": "r²SCAN", "program": "dft", "known_error": "In our tests on 21 metals, its reflectance near 633 nm missed the measured one by 4 percentage points in the median, but by 19 to 28 in copper, TiN and AuAl₂, and in an earlier test by 38 in VN."}, "notes": ["The spectrum is that of independent particles, without local fields or spin–orbit coupling. The free electrons' damping isn't calculated, but taken as 0.1 eV. The transitions between bands are smeared by 0.1 eV, and their lifetimes, which would smooth peaks and dips, are left out.", "A reflectance is a flat surface's at normal incidence, and the colour is that of its mirror reflection in daylight. They and ε are means over polarisations. The film is free-standing and has that mean ε, and the sunlight is AM1.5G. The sphere is far smaller than the wavelength, and a value for a range is a mean over photon energy. The dip is the lowest clear local minimum from 390 to 750 nm, and its place is only rough.", "r²SCAN misplaces the f levels of La, so the transitions from or to them are unreliable.", "The lowest plasmon is taken as the first energy at which ε₁ rises through zero with an ε₂ under 2, or under 5 if that zero is sharp. The strongest peak of energy loss can lie far higher. Over 8 eV ε₁ often grazes zero, so the plasmon can be many eV wide, and another zero could have counted. Its energy hasn't been tested against measurement."], "values": {"unscreened_plasma_energy_of_free_electrons_eV": 3.39, "least_unscreened_plasma_energy_over_polarisations_eV": 2.71, "polarisation_of_plasmon_and_onset": "across c", "lowest_plasmon_eV": 16.09, "interband_onset_eV": null, "reflectance_percent": {"450 nm": 45, "550 nm": 47, "633 nm": 46, "650 nm": 46}, "permittivity_at_633_nm": {"ε1": 3.5, "ε2": 15}, "dip_in_reflectance": {"wavelength_nm": 400, "reflectance_percent": 37}, "interband_ε2": {"0.5 eV": 71, "0.75 eV": 33, "1 eV": 19, "1.25 eV": 18, "1.5 eV": 17, "2 eV": 15, "3 eV": 9.9, "5 eV": 8.0}, "colour_CIELAB": {"L*": 74, "a*": -2, "b*": 2, "C*": 3}, "sunlight_absorbed_by_an_opaque_piece_percent": 48, "daylight_through_a_10_nm_film_percent": 29, "width_of_hyperbolic_range_eV": 0.0, "absorption_of_a_small_sphere_in_water_um2_per_um3": {"400 to 700 nm": 16, "700 to 1350 nm": 7.4}, "mean_interband_ε2_from_800_to_2500_nm": 28}, "structure": {"cell": {"a": 4.169, "c": 9.539}, "sites": [["La", "2g", 0, 0.5, 0.233], ["Ni", "1a", 0, 0, 0], ["Ni", "1b", 0.5, 0.5, 0], ["Ni", "2g", 0, 0.5, 0.6351], ["Sb", "1c", 0.5, 0.5, 0.5], ["P", "1d", 0, 0, 0.5], ["P", "2g", 0, 0.5, 0.8782]], "relaxed_in": "r²SCAN", "starting_structure": "a calculated one from the Alexandria database"}, "ground_state": {"method": "r²SCAN", "program": "dft", "energy_above_hull_meV_per_atom": 125, "magnetic_order": "none"}, "notes_on_the_results": {"notes": ["The free electrons' plasma energy is 3.39 eV (3.7 across c and 2.7 along c). The plasmon is given for light polarised across c, where the crystal conducts best. That polarisation's ε₁ first rises through zero at 1.29 eV, but with an ε₂ of 20 that is too damped to count as a plasmon. The lowest zero that is sharp, or has little loss, is the plasmon at 16.09 eV.", "Up to 8 eV, the mean ε₂ of the transitions between bands has local peaks of 13 at 4.2 eV and 11 at 6.2 eV. For light polarised across c, the ε₂ of the transitions between bands is already over 1 at 0.3 eV, the lowest energy that is looked at, so no onset is given. A clear window, in which it stays under 1 just above the plasmon, is looked for only where the plasmon lies under 5 eV.", "At 633 nm, by axis, ε is 1.3 + 16i across c and 7.8 + 12i along c. Depending on the polarisation, it reflects 49% across c and 39% along c, a contrast of 10 points.", "The absorption of a small sphere of it in water has no strong, clear peak between 0.5 and 5 eV, but rises to 59 μm² per μm³ by 5 eV. The sphere's plasmon needs ε₁ near −3.5 and a small ε₂.", "From 4.80 eV to 5.39 eV, ε₁ is negative for one polarisation and positive for another, and that is the widest of several such stretches. But to count as hyperbolic it has to be larger in size than ε₂ in both, and no such range is 0.05 eV wide. Within that stretch it comes nearest at 5.10 eV, where ε is −1.2 + 7.8i across c and 1.0 + 6.8i along c."]}, "run_times": {"this_property": ["r²SCAN single point with independent-particle optics (10 atoms, 384 k-points, 192-point k-mesh for the optics, 157 bands, k·p interpolation between the k-points): 3.1 min on 4 vCPUs (Intel Xeon)."]}}